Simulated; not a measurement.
{"formula": "BiMnGeO5", "space_group": "C2/c", "property": "refractive index and optical absorption", "method": {"name": "r²SCAN+U by independent particles, moved to HSE06's gap, without excitons, local fields, phonons or spin–orbit coupling", "program": "dft", "known_error": "We have no test on magnets, and in our tests on 54 other crystals with direct gaps over 1.2 eV, it missed the refractive index measured below the gap by 3% on average."}, "notes": ["In a magnet one shift for all transitions is crude, and those within an ion's own shell, which colour many such crystals, are missing. If p, d or f levels of Bi form a band edge, spin–orbit coupling mixes them, which can brighten a weak or forbidden transition, though not one that parity forbids, and can shrink the spread between polarisations.", "The onsets share the error of HSE06's gap. In our tests on 44 magnetic insulators of 3d metals, HSE06 missed the measured gap, mostly an edge of absorption, by 0.7 eV on average, and was usually too wide.", "The remaining notes are on the crystal's structure and ground state.", "In our tests on oxides, the gap in r²SCAN with a U missed measured ones by 0.5 eV on average, and was about as often too wide as too narrow.", "r²SCAN+U can choose the wrong magnetic order, or give one to a crystal that really has none."], "structure": {"cell": {"a": 6.609, "b": 9.536, "c": 6.959, "beta": 113.32}, "sites": [["Bi", "4e", 0, 0.3063, 0.25], ["Mn", "4a", 0, 0, 0], ["Ge", "4e", 0, 0.6619, 0.25], ["O", "4e", 0, 0.0797, 0.25], ["O", "8f", 0.1079, 0.2287, 0.6084], ["O", "8f", 0.1966, 0.4447, 0.9354]], "relaxed_in": "r²SCAN+U (U = 1.7 eV on Mn)", "starting_structure": "a calculated one from the Alexandria database"}, "values": {"refractive_index_at_long_wavelengths": 2.15, "electronic_permittivity": 4.63, "refractive_index_at_589_nm": 2.23, "refractive_index_at_589_nm_by_polarisation": {"along b": 2.18, "at 9° from a": 2.22, "nearly perpendicular to the ab plane": 2.28}, "birefringence_at_long_wavelengths": 0.087, "birefringence_at_589_nm": 0.1, "abbe_number": 20, "onset_of_direct_absorption_at_1_per_μm_eV": 3.3, "onset_above_band_gap_eV": 0.24, "onset_of_direct_absorption_at_10_per_μm_eV": 3.95, "direct_absorption_at_589_nm_per_μm": 0, "efficiency_of_an_ideal_solar_cell_0.5_μm_thick_by_direct_absorption_percent": 2.4}, "ground_state": {"method": "r²SCAN+U", "program": "dft", "energy_above_hull_meV_per_atom": 16, "magnetic_order": "antiferromagnetic"}, "notes_on_the_results": {"notes": ["Every transition is moved up by 1.24 eV, which makes the least direct gap 3.05 eV, as in HSE06. That is also its band gap.", "The transition across r²SCAN+U's least direct gap is forbidden or nearly so: its Kane energy 2|p|²/m is under 0.01 eV. The first transition at that point whose mean Kane energy is 1 eV or more lies 2.86 eV higher.", "Some polarisation reaches 1 per μm at 3.15 eV, and at 3.39 eV all of them do, a spread of 0.24 eV. The first polarisation lies along b and the last at 29° from a, 90° apart.", "Up to 10 eV, the mean ε₂, smoothed, has peaks of 1.7 at 4.1 eV and 6.3 at 7.2 eV.", "Sunlight (AM1.5G) offers 1.6 mA/cm² above the band gap of 3.05 eV, of which a film 500 nm thick on a mirror, with no reflection at its front, absorbs 1.0. With only the radiative loss of a perfect absorber with that gap, a film's efficiency would be 2.4%."]}, "run_times": {"this_property": ["HSE06 single point with band energies (32 atoms, 24 k-points, bands at 6 k-points, spin-polarised): 2.0 min on 16 vCPUs (AMD EPYC).", "r²SCAN+U single point with independent-particle optics, 2 runs (32 atoms, 96 k-points, spin-polarised): 57 s (1 k-point for the optics, 65 empty bands) and 37 min (110 empty bands) on 16 vCPUs (AMD EPYC).", "Together these used 11 vCPU-hours."]}}